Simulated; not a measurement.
{"formula": "Zr2PdPt", "space_group": "Amm2", "property": "plasma frequency and Fermi velocity", "method": {"name": "r²SCAN", "program": "The DFT code and BoltzTraP2 26.3.1", "known_error": "In our tests on 28 metals, its plasma frequencies missed the measured ones by 13% in the median and were mostly too high, most of all in the magnets Fe and FeSn, at 1.7 and 2.6 times the measured."}, "notes": ["BoltzTraP2 interpolated the bands from 430 irreducible k-points. The sums over the Fermi surface are at 300 K, without spin–orbit coupling. The plasma frequency is Drude's, unscreened. All electrons are taken to have one mean free path λ, which isn't calculated. Correlations that make electrons heavier are left out."], "values": {"plasma_frequency_eV": 3.59, "rms_fermi_velocity_1e5_m_per_s": 4.83, "resistivity_times_mean_free_path_1e-16_ohm_m2": 19.2, "lowest_plasma_frequency_eV": 3.26, "highest_plasma_frequency_eV": 4.15, "resistivity_times_mean_free_path_along_best_axis_1e-16_ohm_m2": 14.2, "resistivity_times_mean_free_path_along_worst_axis_1e-16_ohm_m2": 24.6}, "structure": {"cell": {"a": 4.302, "b": 3.412, "c": 10.397}, "sites": [["Zr", "2a", 0, 0, 0], ["Zr", "2b", 0.5, 0, 0.281], ["Pd", "2a", 0, 0, 0.7311], ["Pt", "2b", 0.5, 0, 0.5494]], "relaxed_in": "r²SCAN", "starting_structure": "a calculated one from the Open Quantum Materials Database"}, "ground_state": {"method": "r²SCAN", "program": "dft", "energy_above_hull_meV_per_atom": 0, "magnetic_order": "none"}, "notes_on_the_results": {"notes": ["The plasma frequency is 4.15 eV along b, 3.30 along c and 3.26 along a, with a root mean square of 3.59. On their own k-mesh, these sums have 0.40 states per eV and atom at the Fermi level.", "The resistivity times λ is 14.2 × 10⁻¹⁶ Ω m² along b, 22.2 along c and 24.6 along a, with a harmonic mean of 19.2."]}, "run_times": {"this_property": ["r²SCAN single point with band energies, 3 runs (4 atoms, 576 k-points): from 14 s (bands at 192 k-points) to 21 s (bands at 430 k-points) on 4 vCPUs (AMD EPYC), summing to 53 s.", "BoltzTraP2, band interpolation and Boltzmann transport, 2 runs (4 atoms, 4 bands): 5 s (430 irreducible k-points) and 6 s (192 irreducible k-points) on 4 vCPUs (AMD EPYC).", "Together these used 4.3 vCPU-minutes."]}}